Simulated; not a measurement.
{"formula": "Ba2Mg4Zn3Ga", "space_group": "P-4m2", "property": "magnetic ground state among collinear orders", "method": {"name": "r²SCAN", "program": "dft", "known_error": "On metals with no moment on V to Ni or in an f shell in our tests, it told rightly whether a magnet has a net moment or is an antiferromagnet in 4 of 7, gave moments to 7 of 18 that have no magnetic order, and made weak magnets' moments several times too large. Its competing phases and elements may have used any of our builds. Put on one zero, their energies agreed within 0.13 meV per atom in nine of ten, but about one magnetic run in fifty ended in another state."}, "notes": ["The moments are spins alone, and a site's is that within a sphere whose radius is about 0.4 of its atom's shortest bond.", "A label such as Mg1 counts that element's sites, in the structure's order.", "The polarisation is averaged over about 0.1 eV.", "r²SCAN can give a metal moments that are too large, or that the real one lacks, and can choose the wrong order."], "caution": "Some of these results are doubtful; see the notes after them.", "structure": {"cell": {"a": 4.905, "c": 10.939}, "sites": [["Ba", "2g", 0, 0.5, 0.2632], ["Mg", "1a", 0, 0, 0], ["Mg", "1b", 0.5, 0.5, 0], ["Mg", "2g", 0, 0.5, 0.6243], ["Zn", "1c", 0.5, 0.5, 0.5], ["Zn", "2g", 0, 0.5, 0.8784], ["Ga", "1d", 0, 0, 0.5]], "relaxed_in": "r²SCAN", "starting_structure": "a calculated one from the Alexandria database"}, "values": {"magnetic_order": "ferromagnetic", "kind_of_order_is_decided_in_this_method": false, "net_moment_μB_per_formula_unit": 0.64, "magnetisation_T": 0.029, "site_moments_μB": {"Ba": 0.04, "Mg1": 0.03, "Zn1": 0.07}, "spin_polarisation_at_fermi_level_percent": 3, "list_of_orders": [{"order": "parallel spins", "energy_meV_per_magnetic_atom": 0}, {"order": "no moments", "energy_meV_per_magnetic_atom": 44}]}, "ground_state": {"method": "r²SCAN", "program": "dft", "energy_above_hull_meV_per_atom": 83}, "notes_on_the_results": {"notes": ["By their coarse meshes of k-points, the list's energies can be several meV off.", "The magnetic order is undecided, since no order with opposed spins was tried. The values are for parallel spins.", "This is the lowest state found from two collinear starts. The list's distances and energies, per magnetic atom, are from rougher runs with fewer k-points, on the structure relaxed from parallel spins. With the two compared states relaxed and with the full k-points, the best other state lies 30 meV per magnetic atom higher. Most of the moment lies outside the spheres of the atoms that count as magnetic, so these energies aren't couplings between those atoms' spins. The atoms that count as magnetic here are 1/3 of the Zn."]}}